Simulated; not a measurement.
{"material": "amorphous Al₈₃Ti₁₇ oxide", "family": "amorphous high-κ oxides", "design": {"base": "Al", "second": "Ti", "second_percent": 17, "third": null, "third_percent": 0, "fourth": null, "fourth_percent": 0, "nitrogen": 0}, "nominal_atomic_percent": {"Al": 32.11, "O": 61.32, "Ti": 6.58}, "method": "One cell of this glass, which learned potentials quenched from the melt and DFT then relaxed. One cell's values scatter about the glass's. Springs kept the hot anions from pairing. So fast a quench leaves more disorder than a real glass has, and the composition may really crystallise or unmix. VASP then calculated the cells in r²SCAN+rVV10 at one k-point, without spin. A cell counts as relaxed if no force is over 0.15 eV/Å. A learned potential proposes how the ions follow a strain or a field, and directions in which it slides are pinned. That can leave one cell's modulus a fifth too high. The moduli are Voigt's averages, an upper bound. Neighbours are counted within 1.32 times the cation's usual distance to its three nearest anions, and their means are over the cations. The mean bond length averages each kind of bond's median. The formation energy is from the elements' crystals and molecules, whose runs had their own cutoff and k-meshes, with no correction. The electrons' responses are plain r²SCAN's. The spectrum is of independent electrons on a finer mesh, with the empty bands raised by HSE06's shift. Tauc's line is fitted where α is 30,000 to 200,000 per cm, and no gap is given where it ends well below the cells' lowest transitions. The index is at 633 nm, from ε∞ in a finite field, with that spectrum's dispersion.", "check_against_measurements": {"summary": "Against measurements on dense films and bulk glasses of oxides and oxynitrides, this method's mean error, and its root-mean-square error in a change, were: density 1% low and 5% (45 cases); Young's modulus 18% low and 21% (29 cases); index 1% high and 3% (34 cases); dielectric constant κ 3% low and 37% (76 cases); Tauc gap 13% low and 23% (31 cases, and 1 with no value). Over amorphous materials of all sorts, they were 1% high and 2% for 50 bond lengths, and 1% high and 13% for 53 coordination numbers. No formation energy or thermal conductivity was compared.", "properties": {"density": {"bar": "met", "least_change_taken_as_resolved": "12%"}, "Young's modulus": {"bar": "missed, with an error in a change of 21% (23% among films), against a bar of 11% and 64% for predicting no change", "least_change_taken_as_resolved": "26%"}, "refractive index": {"bar": "missed, with an error in a change of 4.1% among films, against a bar of 3.5% and 19% for predicting no change", "least_change_taken_as_resolved": "7%"}, "dielectric constant κ": {"bar": "missed, with an error in a change of 37% (45% among films), against a bar of 15% and 90% for predicting no change", "least_change_taken_as_resolved": "57%"}, "Tauc gap": {"bar": "missed, with an error in a change of 23%, against a bar of 9% and 39% for predicting no change", "least_change_taken_as_resolved": "26%"}, "mean bond length": {"bar": "missed, with an error in a change of 2.7% among films, against a bar of 2% and 22% for predicting no change", "least_change_taken_as_resolved": "4%"}, "mean coordination number": {"bar": "missed, with an error in a change of 13% (15% among films), against a bar of 10% and 69% for predicting no change", "least_change_taken_as_resolved": "17%"}}}, "atoms_in_the_cell": {"Al": 32, "O": 62, "Ti": 7}, "density_g_per_cm3": 3.29, "youngs_modulus_gpa": 157.064, "mean_coordination": 4.667, "mean_bond_length_angstrom": 1.831, "formation_energy_ev_per_atom": -3.248, "static_dielectric_constant": 9.959, "refractive_index": 1.799, "tauc_gap_ev": 4.662, "bulk_modulus_gpa": 126.004, "shear_modulus_gpa": 60.771, "electronic_dielectric_constant": 3.153, "hse06_gap_between_levels_at_gamma_ev": 4.275, "failures": [], "structure_from_the_learned_potential": {"cubic_cell_side_angstrom": 10.343, "positions_angstrom": {"Al": [[9.876, 0.218, 7.945], [3.332, 5.701, 5.664], [2.111, 2.066, 8.26], [0.431, 5.16, 5.781], [3.724, 8.617, 4.789], [2.248, 9.887, 9.329], [5.836, 2.502, 6.08], [4.426, 3.929, 0.924], [5.087, 3.284, 3.515], [7.642, 0.917, 10.129], [8.966, 9.587, 2.598], [3.785, 8.49, 1.449], [4.938, 1.68, 8.957], [1.953, 10.136, 3.434], [10.164, 2.624, 9.931], [9.518, 4.086, 2.317], [3.607, 7.706, 7.879], [4.679, 4.481, 8.246], [3.512, 1.206, 5.723], [0.629, 1.996, 5.461], [0.294, 7.444, 8.678], [1.857, 4.736, 8.327], [8.278, 0.55, 5.46], [4.586, 1.062, 1.658], [8.568, 8.176, 6.543], [2.971, 6.416, 10.154], [5.797, 9.577, 6.546], [8.536, 5.622, 7.727], [8.25, 3.561, 4.832], [7.549, 1.564, 2.447], [5.519, 9.085, 9.698], [1.011, 8.289, 1.328]], "O": [[2.082, 1.958, 6.47], [0.937, 4.069, 2.63], [8.252, 0.286, 1.328], [5.547, 2.95, 7.794], [4.111, 7.884, 9.979], [10.196, 8.367, 10.337], [3.622, 5.977, 8.465], [9.034, 1.315, 9.141], [3.071, 8.68, 3.162], [6.431, 6.589, 4.237], [0.309, 6.682, 2.047], [5.47, 4.565, 9.881], [5.808, 1.716, 2.817], [7.166, 8.504, 9.974], [4.879, 5.192, 6.49], [7.906, 4.263, 8.693], [7.548, 5.891, 0.897], [5.074, 0.85, 6.537], [7.201, 2.424, 0.64], [0.739, 3.305, 8.579], [5.663, 4.484, 2.201], [6.203, 0.452, 9.224], [3.329, 7.42, 6.073], [8.4, 7.939, 2.268], [9.315, 3.834, 0.597], [6.356, 3.907, 4.723], [7.571, 9.693, 6.527], [0.786, 6.129, 4.365], [4.324, 2.597, 5.004], [2.458, 7.167, 1.378], [2.024, 8.41, 8.356], [4.958, 9.827, 0.988], [8.701, 5.251, 3.438], [9.868, 0.814, 6.232], [3.275, 5.566, 3.907], [0.416, 9.369, 2.706], [3.179, 3.512, 8.549], [2.245, 9.448, 0.66], [3.413, 0.799, 8.721], [1.341, 6.093, 9.347], [3.019, 4.965, 0.832], [4.531, 2.221, 0.298], [9.157, 8.044, 4.906], [8.11, 4.784, 6.141], [10.121, 6.185, 7.065], [9.715, 8.806, 7.75], [8.562, 2.828, 3.159], [9.024, 6.579, 9.159], [7.387, 6.912, 6.998], [1.037, 0.649, 8.681], [1.046, 2.077, 0.781], [5.058, 8.749, 7.911], [3.022, 0.827, 2.446], [8.2, 0.296, 3.758], [5.148, 7.297, 1.935], [2.014, 4.9, 6.524], [2.733, 10.11, 5.106], [7.541, 2.084, 5.73], [5.36, 8.951, 5.033], [1.084, 1.463, 3.832], [3.584, 3.206, 2.462], [10.116, 3.536, 5.342]], "Ti": [[7.352, 4.21, 10.327], [8.451, 7.515, 0.271], [1.896, 2.385, 2.311], [2.005, 5.68, 2.604], [9.565, 6.869, 3.572], [6.525, 5.704, 5.722], [6.374, 6.236, 2.408]]}}, "structure_relaxed_by_dft": {"cubic_cell_side_angstrom": 10.341, "positions_angstrom": {"Al": [[9.868, 0.22, 7.943], [3.339, 5.694, 5.661], [2.106, 2.064, 8.256], [0.436, 5.152, 5.783], [3.713, 8.609, 4.783], [2.245, 9.886, 9.323], [5.834, 2.503, 6.086], [4.427, 3.925, 0.926], [5.087, 3.284, 3.521], [7.639, 0.921, 10.124], [8.964, 9.592, 2.596], [3.782, 8.488, 1.448], [4.933, 1.683, 8.964], [1.948, 10.14, 3.437], [10.156, 2.628, 9.922], [9.522, 4.076, 2.32], [3.607, 7.702, 7.872], [4.675, 4.48, 8.25], [3.509, 1.212, 5.719], [0.629, 1.993, 5.46], [0.292, 7.441, 8.675], [1.854, 4.736, 8.324], [8.273, 0.554, 5.461], [4.585, 1.055, 1.664], [8.554, 8.184, 6.544], [2.968, 6.419, 10.149], [5.787, 9.575, 6.533], [8.541, 5.612, 7.723], [8.25, 3.562, 4.83], [7.546, 1.565, 2.443], [5.513, 9.081, 9.691], [1.01, 8.292, 1.328]], "O": [[2.081, 1.96, 6.467], [0.943, 4.07, 2.624], [8.249, 0.288, 1.323], [5.543, 2.948, 7.802], [4.116, 7.877, 9.977], [10.196, 8.355, 10.333], [3.615, 5.974, 8.463], [9.03, 1.322, 9.135], [3.063, 8.683, 3.156], [6.448, 6.585, 4.228], [0.321, 6.685, 2.057], [5.472, 4.564, 9.884], [5.805, 1.713, 2.822], [7.154, 8.488, 9.98], [4.881, 5.188, 6.495], [7.914, 4.25, 8.686], [7.546, 5.886, 0.9], [5.073, 0.849, 6.523], [7.196, 2.425, 0.644], [0.732, 3.306, 8.569], [5.667, 4.476, 2.203], [6.199, 0.454, 9.226], [3.324, 7.415, 6.071], [8.42, 7.94, 2.263], [9.315, 3.834, 0.599], [6.356, 3.916, 4.721], [7.559, 9.696, 6.525], [0.784, 6.122, 4.366], [4.322, 2.607, 5.006], [2.456, 7.166, 1.371], [2.021, 8.402, 8.357], [4.955, 9.822, 0.988], [8.703, 5.248, 3.429], [9.864, 0.813, 6.231], [3.285, 5.572, 3.904], [0.416, 9.375, 2.705], [3.174, 3.508, 8.557], [2.246, 9.447, 0.658], [3.41, 0.801, 8.725], [1.336, 6.088, 9.35], [3.027, 4.97, 0.831], [4.532, 2.218, 0.31], [9.147, 8.041, 4.912], [8.118, 4.788, 6.134], [10.133, 6.174, 7.072], [9.704, 8.805, 7.752], [8.558, 2.826, 3.157], [9.013, 6.573, 9.156], [7.39, 6.905, 6.997], [1.032, 0.648, 8.675], [1.04, 2.076, 0.773], [5.056, 8.747, 7.903], [3.021, 0.833, 2.45], [8.198, 0.301, 3.758], [5.141, 7.293, 1.939], [2.021, 4.892, 6.517], [2.736, 10.107, 5.106], [7.537, 2.089, 5.729], [5.354, 8.935, 5.021], [1.087, 1.47, 3.828], [3.583, 3.213, 2.468], [10.12, 3.535, 5.334]], "Ti": [[7.352, 4.207, 10.323], [8.448, 7.504, 0.273], [1.899, 2.386, 2.304], [2.007, 5.679, 2.598], [9.563, 6.868, 3.581], [6.527, 5.702, 5.719], [6.368, 6.226, 2.409]]}}, "run_times": ["melt and quench on the learned potential PET-MAD-S 1.6 (with VASP's single points, to correct its pressure), 6 runs (98 to 101 atoms): 3,497 to 9,302 s each on 4 vCPUs (AMD EPYC, Intel Xeon).", "r²SCAN+rVV10 relaxation in VASP, 6 runs (98 to 101 atoms): 217 to 903 s each on 16 vCPUs (AMD EPYC, Intel Xeon).", "r²SCAN response to a field in VASP, 4 runs (98 to 101 atoms): 558 to 979 s each on 16 vCPUs (AMD EPYC, Intel Xeon).", "r²SCAN+rVV10 force constants in VASP, 4 runs (98 to 101 atoms): 484 to 845 s each on 16 vCPUs (AMD EPYC, Intel Xeon).", "r²SCAN+rVV10 elastic constants in VASP, 6 runs (98 to 101 atoms): 668 to 1,339 s each on 16 vCPUs (AMD EPYC, Intel Xeon).", "HSE06 levels in VASP, 4 runs (98 to 101 atoms): 81 to 223 s each on 16 vCPUs (AMD EPYC, Intel Xeon).", "r²SCAN optical spectrum in VASP, 4 runs (98 to 101 atoms): 285 to 1,326 s each on 16 vCPUs (AMD EPYC, Intel Xeon)."]}